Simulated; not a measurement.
{"formula": "Y2(CO3)3", "space_group": "I2_13", "property": "point defect", "of": {"defect": "O vacancy", "site_is_one_of": [["O", "12b", 0.4778, 0, 0.25], ["O", "24c", 0.0032, 0.3723, 0.2694]]}, "method": {"name": "HSE06 supercell at one k-point, with the atoms held where r²SCAN left them after a search in PBEsol, and corrected for its size", "program": "VASP 6.6.1, with our DFT code for the band gap and the permittivities, and pydefect 0.10.1 for the correction", "known_error": "Seven anion vacancies' levels were 0.5 eV from measured ones on average."}, "notes": ["Charges from +2 to −2 were calculated, in a supercell of 112 atoms whose images lie 12.9 Å apart. There, at one mean-value k-point, away from Γ, VASP relaxed twelve defect structures with PBEsol, and then, with r²SCAN, the best at each charge that the defect held. A relaxation stops, often at its first step in the second functional, once it is predicted to gain under 4 meV more in the first or 8 meV in the second, and that gain is counted. One that runs out of steps may have up to 50 meV left. The size correction (after Kumagai and Oba) uses a static permittivity of 7.4.", "The remaining notes are on the crystal's structure and ground state.", "The gap in r²SCAN is typically 20 to 30% too narrow, by our tests."], "caution": "Some of these results are doubtful; see the notes after them.", "values": {"host_band_gap_eV": 7.73, "stable_charges": [2, 1, 0, -1, -2], "transition_levels": [{"charges": "+2/+1", "above_valence_band_eV": 2.96, "below_conduction_band_eV": 4.77}, {"charges": "+1/0", "above_valence_band_eV": 3.28, "below_conduction_band_eV": 4.45}, {"charges": "0/-1", "above_valence_band_eV": 6.63, "below_conduction_band_eV": 1.1}, {"charges": "-1/-2", "above_valence_band_eV": 6.99, "below_conduction_band_eV": 0.74}]}, "structure": {"cell": {"a": 9.12}, "sites": [["Y", "8a", 0.0281, 0.0281, 0.0281], ["C", "12b", 0.3371, 0, 0.25], ["O", "12b", 0.4778, 0, 0.25], ["O", "24c", 0.0032, 0.3723, 0.2694]], "relaxed_in": "r²SCAN", "starting_structure": "a guess, made by putting other elements into another crystal's structure, and relaxing or resizing it with learned potentials"}, "ground_state": {"method": "r²SCAN", "program": "our DFT code", "energy_above_hull_meV_per_atom": 0, "magnetic_order": "none"}, "notes_on_the_results": {"notes": ["VASP then ran HSE06 on five of the defect's structures and on the perfect cell, with the atoms held. Those are the states that were stable in r²SCAN or might become so, and the hybrid hasn't tested any other charge. The valence-band top is the perfect cell's highest level, moved by r²SCAN's step from its k-point to the true top, and the gap of 7.7 eV is HSE06's by our DFT code.", "As the Fermi level rises through the gap, the defect's charge goes from +2 to +1, then 0, then −1, then −2. (+2/+1) lies 2.96 eV above the valence-band top and 4.77 eV below the conduction-band bottom. (+1/0) lies 3.28 eV above the valence-band top and 4.45 eV below the conduction-band bottom. (0/−1) lies 6.63 eV above the valence-band top and 1.10 eV below the conduction-band bottom. (−1/−2) lies 6.99 eV above the valence-band top and 0.74 eV below the conduction-band bottom.", "Counting from the valence-band top, the study from r²SCAN's energies, in the same gap, has (+2/+1) at 2.88 eV; (+1/0) at 3.28 eV; (0/−1) at 6.40 eV; (−1/−2) at 6.99 eV.", "At a charge of +2, one O atom nearby moves 1.3 Å, to lie between two empty sites, and then has 1 C at 1.16 Å, while 3 other O atoms move 0.7 to 0.9 Å. At a charge of +1, with one unpaired electron and 74% of the atoms' spin on one C and one O, one O atom nearby moves 1.8 Å, into the empty site (so that the vacancy is then on that atom's site), and then has 1 C at 1.24 Å. At a charge of 0, one O atom nearby moves 1.4 Å, to lie between two empty sites, and then has 1 C at 1.30 Å. At a charge of −1, with one unpaired electron and 58% of the atoms' spin on one C, one O atom nearby moves 1.9 Å, into the empty site (so that the vacancy is then on that atom's site), and then has 1 C at 1.43 Å and 1 Y at 2.21 Å. At a charge of −2, one O atom nearby moves 2.0 Å, into the empty site (so that the vacancy is then on that atom's site), and then has 1 C at 1.46 Å and 2 Y at 2.22 Å.", "At a charge of −1, HSE06 leaves a force of 0.8 eV/Å, net of any in the perfect cell, on an atom, so that state might gain up to some tenths of an eV by relaxing.", "It didn't settle on every site, so a lower one may have been missed.", "At a charge of +1, −1 and −2 the vacancy has moved from the site that is named to a neighbouring one, which may be of another kind. Only the nearest neighbours are listed, so longer bonds may be left out.", "In the study in r²SCAN, the last electron at a charge of −1 and −2 is bound hardly more deeply, if at all, than one that traps itself in the perfect crystal, which gains 1.74 eV with its self-interaction avoided. So it may belong or pass to the host, and those charges may not be stable. HSE06 often makes so wide a gap too narrow, by a few tenths of an eV or, in the widest, by over 2 eV, so levels may lie further from one edge or both than is given, and one just inside the true gap may be missed."]}, "run_times": {"this_property": ["Our DFT code, r²SCAN single point (28 atoms, 3×3×3 k-mesh): 11 s on 4 vCPUs (AMD EPYC).", "Our DFT code, HSE06 single point with band energies (28 atoms, 3×3×3 k-mesh, bands at 3 k-points): 75 s on 16 vCPUs (AMD EPYC).", "Our DFT code, r²SCAN single point with band energies (28 atoms, 4×4×4 k-mesh, bands at 4 k-points): 17 s on 4 vCPUs (AMD EPYC).", "Our DFT code, r²SCAN DFPT Γ-point phonons, permittivity and Born charges with their ground state (28 atoms, 3×3×3 k-mesh, further k-points of its own for the field's response): 43 s on 16 vCPUs (AMD EPYC).", "pydefect, finite-size charge corrections, 17 runs: 1 to 3 s each on 4 vCPUs, summing to 34 s.", "Its runs, timed or not, include those on the perfect crystal, and the semilocal search for the defect's structures."]}}